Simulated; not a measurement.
{"formula": "Gd3Sb5O12", "space_group": "I-43m", "property": "orbital make-up of the electronic states", "method": {"name": "r²SCAN, with Löwdin's projections of the states", "program": "our DFT code", "known_error": "In our tests on 61 crystals, our DFT code and VASP agreed within 0.05 eV on a centre and 1 point on a share nine times in ten, but another choice of orbitals often changes a share by 10 to 60% of itself, and typically moves a centre by 0.1 eV, or by 0.3 for an early metal's d and 0.7 for a metal's p."}, "notes": ["Our DFT code projects the states on free atoms' orbitals, made orthogonal by Löwdin's method, and our own script averages over energy, so counts and shares are approximate.", "A shell's centre is the mean energy of the middle 80% of its filled states, over all its element's atoms, and its marks are the means around their 10% and 90% points. Its count includes its share of the bonds, so a formally empty shell has one too.", "What a shell has below the lowest energy that is counted, as in the 2s bands of N, O and F, is left out, so its count can be short.", "r²SCAN puts Gd's filled 4f states about 3 eV too high, and its empty ones too low.", "Energies are from the valence-band top, and states are counted down to −12 eV, or −17 for Sb 5s. A shell may have gaps between its marks, so its centre is a mean and needn't be a level. Weight in a distant band can pull a mark far out, and the centre too.", "The shares of the highest filled and the lowest empty state are means over any states that are degenerate with them. Those within 0.3 eV can differ, since a flatter band nearby can outweigh that state.", "The rest of the states lies in shells that aren't named, such as most elements' outer s, or in no orbital, as between the atoms. Most metals' empty p shells aren't projected on, so their neighbours' counts and shares take in part of that weight.", "The d shell of Gd is wide enough to take in part of the neighbours' states, so its weight in the filled states can be too high.", "These states are calculated without spin–orbit coupling, which would split Gd 4f and Sb 5p.", "The remaining notes are on the crystal's structure and ground state.", "The gap in r²SCAN is typically 20 to 30% too narrow, by our tests.", "r²SCAN can choose the wrong magnetic order, or give one to a crystal that really has none."], "caution": "The crystal's structure or ground state is in some doubt; see the notes after the results.", "values": {"filled_shells": {"Gd 5d": {"electrons_per_atom": 1.1, "centre_eV": -3.26, "lower_mark_eV": -5.6, "upper_mark_eV": -1.5}, "Gd 4f": {"electrons_per_atom": 7.1, "centre_eV": -2.8, "lower_mark_eV": -3.2, "upper_mark_eV": -2.2}, "Sb 5s": {"electrons_per_atom": 1.5, "centre_eV": -5.98, "lower_mark_eV": -8.8, "upper_mark_eV": -0.3}, "Sb 5p": {"electrons_per_atom": 1.6, "centre_eV": -3.28, "lower_mark_eV": -5.4, "upper_mark_eV": -0.3}, "O 2p": {"electrons_per_atom": 5.0, "centre_eV": -2.78, "lower_mark_eV": -5.6, "upper_mark_eV": -1.0}}, "shares_within_0.3_eV_of_the_valence_band_top_percent": {"O 2p": 52, "Sb 5p": 22, "Sb 5s": 21, "Gd 5d": 1, "Gd 4f": 1, "the rest": 3}, "shares_within_0.3_eV_of_the_conduction_band_bottom_percent": {"Sb 5p": 50, "O 2p": 15, "Gd 5d": 7, "Gd 4f": 6, "Sb 5s": 5, "the rest": 16}, "shares_of_the_highest_filled_state_percent": {"O 2p": 53, "Sb 5s": 22, "Sb 5p": 21, "Gd 4f": 1, "the rest": 3}, "shares_of_the_lowest_empty_state_percent": {"Sb 5p": 52, "O 2p": 15, "Gd 4f": 7, "Sb 5s": 4, "Gd 5d": 4, "the rest": 17}, "other_spins_edge_below_the_valence_band_top_eV": 0.01, "other_spins_edge_above_the_conduction_band_bottom_eV": 0.01, "top_and_bottom_have_opposite_spins": true}, "structure": {"cell": {"a": 10.886}, "sites": [["Gd", "12d", 0.25, 0.5, 0], ["Sb", "8c", 0.244, 0.244, 0.244], ["Sb", "12e", 0.2817, 0, 0], ["O", "24g", 0.0991, 0.0991, 0.3947], ["O", "24g", 0.1389, 0.1389, 0.6628]], "relaxed_in": "r²SCAN", "starting_structure": "a measured one from the Crystallography Open Database"}, "ground_state": {"method": "r²SCAN", "program": "our DFT code", "energy_above_hull_meV_per_atom": 0, "magnetic_order": "ferrimagnetic", "kind_of_order_is_decided_in_this_method": false}, "notes_on_the_results": {"notes": ["The remaining notes are on the crystal's structure and ground state.", "The magnetic order is undecided, since the lowest states are too close to rank with confidence."]}, "run_times": {"this_property": ["Our DFT code, r²SCAN single point with density of states (40 atoms, 4×4×4 k-mesh, 8×8×8 k-mesh for the density of states, spin-polarised): 8.9 min on 16 vCPUs (AMD EPYC)."]}}